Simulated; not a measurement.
{"formula": "RbAlF4", "space_group": "P4/mbm", "property": "surface energy and band edges", "of": {"face": "(1 0 0)", "termination": "F, with RbAlF2 at 1.05 Å beneath it as cut"}, "method": {"name": "r²SCAN on a slab, with HSE06 for the band edges that are marked so", "program": "dft", "known_error": "In our tests on ten faces, ionisation energies were on average 0.4 eV off in HSE06 and 0.8 in r²SCAN, and up to 1.1 and 1.7 too low (MgO), and seven faces' affinities 0.3 and 0.4 eV off on average, and up to 0.9 and 1.2; the surface energy is untested."}, "notes": ["The band edges are the crystal's own, and leave out the face's states in the gap.", "The cut breaks 12.4 Rb–F (2.91 Å) and 6.2 Al–F (1.84 Å) bonds per nm², for the two new faces together.", "The slab is bare and stoichiometric. A learned potential (PET-OMat) chose its cut and starting positions, from which r²SCAN relaxed it, with its middle held. A reconstruction may have been missed.", "The remaining notes are on the crystal's structure and ground state.", "The gap of a halide in r²SCAN is typically 25 to 35% too narrow, by our tests."], "caution": "Some of these results are doubtful; see the notes after them.", "values": {"surface_energy_J_per_m2": 0.52, "ionisation_energy_eV": 8.33, "electron_affinity_eV": 0.14, "ionisation_energy_hse06_eV": 9.45, "electron_affinity_hse06_eV": -0.08, "gap_at_face_eV": 7.21, "filled_surface_states_above_valence_top_eV": 0.36, "empty_surface_states_below_conduction_bottom_eV": 0.61, "tensile_surface_stress_averaged_over_directions_N_per_m": 0.8, "outer_atoms_move_out_from_slab_middle_A": {"F": -0.05}}, "structure": {"cell": {"a": 5.112, "c": 6.287}, "sites": [["Rb", "2c", 0, 0.5, 0.5], ["Al", "2a", 0, 0, 0], ["F", "4e", 0, 0, 0.2804], ["F", "4g", 0.2054, 0.7054, 0]], "relaxed_in": "r²SCAN", "starting_structure": "a measured one from the Crystallography Open Database", "slab": {"atoms": 36, "thickness_A": 15.3, "surface_cell": {"a": 5.11, "b": 6.29, "gamma": 90.0}}}, "ground_state": {"method": "r²SCAN", "program": "dft", "energy_above_hull_meV_per_atom": 0, "magnetic_order": "none"}, "notes_on_the_results": {"notes": ["The lowest of the face's empty states lies only 0.76 eV under the vacuum level, and so may reach well outside the face.", "The gap is wider than any in our tests, so the band edges may be off by more than in those."]}, "run_times": {"this_property": ["The learned potential PET-OMat, first guess at the structure, which DFT may not use (12 atoms): 9 s on 4 vCPUs (AMD EPYC).", "The learned potential PET-OMat, screening and relaxations of candidate slabs, 3 runs (at most 128 atoms): from 1.7 min (1 face) to 12 min (12 faces) on 16 vCPUs (AMD EPYC), summing to 19 min.", "r²SCAN relaxation in a fixed cell, 6 runs (cell with vacuum): from 8 s (24 atoms, 16 k-points, 5 steps) to 47 s (36 atoms, 8 k-points, 8 steps) on 16 vCPUs, summing to 2.0 min.", "r²SCAN single point, 10 runs: from 3 s (12 atoms, 4×4×4 k-mesh) to 24 s (36 atoms, 16 k-points, cell with vacuum) on 4 vCPUs (AMD EPYC), summing to 1.8 min.", "r²SCAN single point, 2 runs (12 k-points, cell with vacuum): 8 s (36 atoms) and 28 s (60 atoms) on 16 vCPUs.", "r²SCAN single point with band energies, 3 runs (cell with vacuum): from 27 s (36 atoms, 16 k-points, bands at 17 k-points) to 44 s (60 atoms, 12 k-points, bands at 22 k-points) on 16 vCPUs, summing to 1.9 min.", "r²SCAN single point with band energies, 2 runs (12 atoms, bands at 1 k-point): 3 s (32 k-points) and 3 s (54 k-points) on 4 vCPUs (AMD EPYC).", "HSE06 single point (12 atoms, 32 k-points): 7 s on 16 vCPUs (Intel Xeon).", "HSE06 single point, 3 runs (cell with vacuum): from 15 s (24 atoms, 6 k-points) to 33 s (36 atoms, 6 k-points) on 16 vCPUs, summing to 73 s.", "Together these used 6.7 vCPU-hours.", "These runs were for 3 cuts of its faces together."]}}